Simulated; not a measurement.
{"formula": "Ag4Zn", "space_group": "Immm", "property": "relaxed structure and formation energy", "method": {"name": "r²SCAN", "program": "dft", "known_error": "On alloys and other crystals with few anions or none in our tests, it missed measured formation enthalpies by 0.05 eV per atom and volumes by 1.5% on average. Its competing phases and elements may have used one too. Put on one zero, their energies agreed within 0.13 meV per atom in nine of ten, but about one magnetic run in fifty ended in another state."}, "notes": ["A learned potential took the relaxation's first steps, and DFT finished it. No distortion of lower symmetry was looked for, except any that an order of spins or orbitals brings, so the crystal may be unstable against one.", "The hull is built from a list of measured and predicted phases of these elements, in the same method. Most of those were relaxed by a learned potential and then loosely by DFT, which in a few left the potential's cell as it was.", "In our tests the cohesive energies of 22 transition metals missed by 0.4 eV per atom on average, and a compound carries its elements' errors in proportion.", "The states at the Fermi level are averaged over about 0.1 eV.", "A label such as Ag1 counts that element's sites, in the structure's order.", "The formation energy is relative to fcc Ag and hcp Zn.", "Our list of phases has no other structure of this formula, so none was compared."], "structure": {"cell": {"a": 2.899, "b": 3.946, "c": 14.548}, "sites": [["Ag", "4i", 0, 0, 0.1986], ["Ag", "4i", 0, 0, 0.4042], ["Zn", "2a", 0, 0, 0]], "relaxed_in": "r²SCAN", "before_relaxation": {"source": "a calculated one from the Alexandria database", "space_group": "Immm", "cell": {"a": 2.989, "b": 3.9, "c": 14.792}, "sites": [["Ag", "4i", 0, 0, 0.1986], ["Ag", "4i", 0, 0, 0.4047], ["Zn", "2a", 0, 0, 0]]}}, "values": {"formation_energy_eV_per_atom": -0.006, "energy_above_hull_meV_per_atom": 17, "cohesive_energy_eV_per_atom": 2.6, "band_gap_eV": 0.0, "states_at_fermi_level_per_eV_per_atom": 0.26, "unenhanced_sommerfeld_coefficient_mJ_per_K2_per_mol_of_atoms": 0.62, "density_g_per_cm3": 9.91, "volume_Å3_per_atom": 16.64, "magnetic_order": "none", "dimensions_of_bonding": 3, "is_polar": false, "nearest_neighbours_Å": {"Ag–Ag": 2.79, "Ag–Zn": 2.82}, "neighbours": {"Ag1": "11 Ag (8 at 2.87, 2 at 2.90 and 1 at 2.99 Å) and 1 Zn at 2.89 Å [cuboctahedron]", "Ag2": "8 Ag at 2.79 to 2.99 Å and 4 Zn at 2.82 Å [cuboctahedron]", "Zn": "10 Ag (8 at 2.82 and 2 at 2.89 Å) and 2 Zn at 2.90 Å [cuboctahedron]"}, "lowest_mixture_of_other_formulas": [{"formula": "Ag2Zn", "space_group": "P-62m", "share_of_atoms": 0.6, "formation_energy_eV_per_atom": -0.038, "structure_is_from": "Alexandria"}, {"formula": "Ag", "share_of_atoms": 0.4}], "energy_above_that_mixture_meV_per_atom": 17}, "notes_on_the_results": {"notes": ["The relaxed crystal is itself among the listed phases, one from Alexandria.", "No lower state came from starting with parallel spins."]}, "run_times": {"relaxation_and_ground_state": ["The learned potential PET-MAD, first guess at the structure, which DFT may not use (5 atoms): 15 s on 4 vCPUs (Intel Xeon).", "r²SCAN single point, 5 runs (5 atoms): from 7 s (400 k-points, light settings) to 14 s (1,200 k-points) on 4 vCPUs (AMD EPYC), summing to 52 s.", "r²SCAN relaxation (5 atoms, 480 k-points, 5 steps): 16 s on 4 vCPUs (AMD EPYC).", "r²SCAN relaxation (5 atoms, 1,200 k-points, 6 steps): 15 s on 16 vCPUs (AMD EPYC).", "r²SCAN single point with band energies (5 atoms, 560 k-points, bands at 420 k-points): 23 s on 4 vCPUs (AMD EPYC).", "Together these used 11 vCPU-minutes."]}}